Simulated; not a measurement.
{"series": "H in the S vacancy → the vacancy + H on a nearby anion, in a cell of charge +1, at the vacancy that S7 leaves in a stack of amorphous HfO₂ on monolayer MoS₂, and in stacks of the same bonding, by the sheet's metal", "what_changes": "the sheet's metal", "about": "These values are gathered from the members' own records, and the series may have further members that aren't given here. A pair of members is compared in the methods that have both. The methods disagree on it if two put it in opposite orders, each by more than any stated margin, and it's otherwise too close to tell if one is within that margin. Signs are counted likewise. A percentage is null where the mean size is within the margin. Agreement between methods doesn't show that they're right.", "quantities": [{"quantity": "the barrier from the start, in eV", "methods_and_checks": ["Plane-wave PAW DFT, with waves that fade out about a cutoff of 510 eV and end at 561, the one k-point (¼, ¼, ¼) and 0.01 eV of Gaussian smearing. A learned potential proposed each route, and r²SCAN and HSE06 each relaxed its ends and its elastic band, unless a member's note says otherwise. The other hybrids are single points on HSE06's path, and the other functionals on r²SCAN's. Each member has its own lowest route, so the partner atoms can differ, as well as what the series changes. A route has a start and an end. Each is this route's own local minimum, with the reactants or the products side by side, and their lowest form can lie well under it. In this stack r²SCAN has rVV10 and HSE06 has D3(BJ), and the others have no dispersion. Against 10 measured activation energies of H₂'s reaction with dangling bonds and of the H's loss, with zero-point terms, HSE06 was 0.35 eV off on average (16% of their size). That missed our marks, but beat predicting no change between like cases. The others' mean misses were: HISS 0.36 eV (17%), r²SCAN 0.39 eV (18%). At the Si and Ge of a channel, its barriers counted from H₂ in the gas were on average 0.33 eV too low (21%), and its energies to free an H atom 0.48 eV too high (18%). Some of the measured barriers count from H₂ dissolved in the oxide, which could move that first error by 0.1 eV (6%) either way. Those are all in Si, SiGe, SiC or SiO₂, and no other material's, passivant's or step's energy was checked."], "members": [{"member": "Mo: a vacancy of S, with monolayer MoS₂", "note": "In r²SCAN another route's end, with the products placed otherwise, lies 0.21 eV under this one's, so the barrier from there is that much higher.", "HSE06": 1.54, "HISS": 1.58, "r²SCAN": 1.51}, {"member": "W: a vacancy of S, with monolayer WS₂", "HSE06": 1.72, "HISS": 1.79, "r²SCAN": 1.71}], "agreement": {"margin": 0.05, "all methods": {"on_each_member's_sign": {"agree": 2, "disagree": 0}, "on_each_pair's_order": {"agree": 1, "disagree": 0}}, "HISS against HSE06": {"on_each_member's_sign": {"agree": 2, "disagree": 0}, "on_each_pair's_order": {"agree": 1, "disagree": 0}, "mean_difference": 0.055, "mean_absolute_difference_as_percent_of_the_mean_size": 3.4, "mean_absolute_difference_in_changes_between_members_as_percent_of_their_mean_size": 16.7}, "r²SCAN against HSE06": {"on_each_member's_sign": {"agree": 2, "disagree": 0}, "on_each_pair's_order": {"agree": 1, "disagree": 0}, "mean_difference": -0.02, "mean_absolute_difference_as_percent_of_the_mean_size": 1.2, "mean_absolute_difference_in_changes_between_members_as_percent_of_their_mean_size": 11.1}}}, {"quantity": "the reverse barrier, in eV", "methods_and_checks": ["Plane-wave PAW DFT, with waves that fade out about a cutoff of 510 eV and end at 561, the one k-point (¼, ¼, ¼) and 0.01 eV of Gaussian smearing. A learned potential proposed each route, and r²SCAN and HSE06 each relaxed its ends and its elastic band, unless a member's note says otherwise. The other hybrids are single points on HSE06's path, and the other functionals on r²SCAN's. Each member has its own lowest route, so the partner atoms can differ, as well as what the series changes. A route has a start and an end. Each is this route's own local minimum, with the reactants or the products side by side, and their lowest form can lie well under it. In this stack r²SCAN has rVV10 and HSE06 has D3(BJ), and the others have no dispersion. Against 10 measured activation energies of H₂'s reaction with dangling bonds and of the H's loss, with zero-point terms, HSE06 was 0.35 eV off on average (16% of their size). That missed our marks, but beat predicting no change between like cases. The others' mean misses were: HISS 0.36 eV (17%), r²SCAN 0.39 eV (18%). At the Si and Ge of a channel, its barriers counted from H₂ in the gas were on average 0.33 eV too low (21%), and its energies to free an H atom 0.48 eV too high (18%). Some of the measured barriers count from H₂ dissolved in the oxide, which could move that first error by 0.1 eV (6%) either way. Those are all in Si, SiGe, SiC or SiO₂, and no other material's, passivant's or step's energy was checked."], "members": [{"member": "Mo: a vacancy of S, with monolayer MoS₂", "note": "In r²SCAN another route's end, with the products placed otherwise, lies 0.21 eV under this one's, so the barrier from there is that much higher.", "HSE06": 2.86, "HISS": 3.1, "r²SCAN": 2.63}, {"member": "W: a vacancy of S, with monolayer WS₂", "HSE06": 2.93, "HISS": 3.18, "r²SCAN": 2.72}], "agreement": {"margin": 0.05, "all methods": {"on_each_member's_sign": {"agree": 2, "disagree": 0}, "on_each_pair's_order": {"agree": 1, "disagree": 0}}, "HISS against HSE06": {"on_each_member's_sign": {"agree": 2, "disagree": 0}, "on_each_pair's_order": {"agree": 1, "disagree": 0}, "mean_difference": 0.245, "mean_absolute_difference_as_percent_of_the_mean_size": 8.5, "mean_absolute_difference_in_changes_between_members_as_percent_of_their_mean_size": 14.3}, "r²SCAN against HSE06": {"on_each_member's_sign": {"agree": 2, "disagree": 0}, "on_each_pair's_order": {"agree": 1, "disagree": 0}, "mean_difference": -0.22, "mean_absolute_difference_as_percent_of_the_mean_size": 7.6, "mean_absolute_difference_in_changes_between_members_as_percent_of_their_mean_size": 28.6}}}, {"quantity": "the reaction energy, in eV", "methods_and_checks": ["Plane-wave PAW DFT, with waves that fade out about a cutoff of 510 eV and end at 561, the one k-point (¼, ¼, ¼) and 0.01 eV of Gaussian smearing. A learned potential proposed each route, and r²SCAN and HSE06 each relaxed its ends and its elastic band, unless a member's note says otherwise. The other hybrids are single points on HSE06's path, and the other functionals on r²SCAN's. Each member has its own lowest route, so the partner atoms can differ, as well as what the series changes. A route has a start and an end. Each is this route's own local minimum, with the reactants or the products side by side, and their lowest form can lie well under it. In this stack r²SCAN has rVV10 and HSE06 has D3(BJ), and the others have no dispersion. Against 10 measured activation energies of H₂'s reaction with dangling bonds and of the H's loss, with zero-point terms, HSE06 was 0.35 eV off on average (16% of their size). That missed our marks, but beat predicting no change between like cases. The others' mean misses were: HISS 0.36 eV (17%), r²SCAN 0.39 eV (18%). At the Si and Ge of a channel, its barriers counted from H₂ in the gas were on average 0.33 eV too low (21%), and its energies to free an H atom 0.48 eV too high (18%). Some of the measured barriers count from H₂ dissolved in the oxide, which could move that first error by 0.1 eV (6%) either way. Those are all in Si, SiGe, SiC or SiO₂, and no other material's, passivant's or step's energy was checked."], "members": [{"member": "Mo: a vacancy of S, with monolayer MoS₂", "note": "In r²SCAN another route's end, with the products placed otherwise, lies 0.21 eV under this one's, so the barrier from there is that much higher.", "HSE06": -1.32, "HISS": -1.52, "r²SCAN": -1.12}, {"member": "W: a vacancy of S, with monolayer WS₂", "HSE06": -1.2, "HISS": -1.39, "r²SCAN": -1.01}], "agreement": {"margin": 0.05, "all methods": {"on_each_member's_sign": {"agree": 2, "disagree": 0}, "on_each_pair's_order": {"agree": 1, "disagree": 0}}, "HISS against HSE06": {"on_each_member's_sign": {"agree": 2, "disagree": 0}, "on_each_pair's_order": {"agree": 1, "disagree": 0}, "mean_difference": -0.195, "mean_absolute_difference_as_percent_of_the_mean_size": 15.5, "mean_absolute_difference_in_changes_between_members_as_percent_of_their_mean_size": 8.3}, "r²SCAN against HSE06": {"on_each_member's_sign": {"agree": 2, "disagree": 0}, "on_each_pair's_order": {"agree": 1, "disagree": 0}, "mean_difference": 0.195, "mean_absolute_difference_as_percent_of_the_mean_size": 15.5, "mean_absolute_difference_in_changes_between_members_as_percent_of_their_mean_size": 8.3}}}]}